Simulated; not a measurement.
{"formula": "Pd6Cu2Au", "space_group": "Fmmm", "property": "Bader charges", "method": {"name": "r²SCAN, with Bader's analysis of the density", "program": "our DFT code", "known_error": "In our tests on over 100 crystals, our DFT code's and VASP's mean charges of an element differed by 0.01 e in the median, and by about 0.3 e at most, in perchlorates, where our DFT code's match a calculation with all the electrons."}, "notes": ["A Bader charge is not an oxidation state: in a salt it's usually smaller, and in an alloy it also counts how the atoms share the space.", "Our own script averages the atoms' charges, and gives any maximum of the density on a bond between two like atoms of a non-metal or metalloid to those atoms.", "Electrons between the atoms, as in an electride, count as an atom's unless the density has a maximum there.", "The values leave out spin–orbit coupling."], "structure": {"cell": {"a": 3.854, "b": 11.616, "c": 11.671}, "sites": [["Pd", "8h", 0, 0.3332, 0], ["Pd", "16m", 0, 0.162, 0.1698], ["Cu", "8i", 0, 0, 0.3307], ["Au", "4a", 0, 0, 0]], "relaxed_in": "r²SCAN", "starting_structure": "a calculated one from the Alexandria database"}, "values": {"mean_charges_e": {"Pd": -0.06, "Cu": 0.31, "Au": -0.24}, "mean_basin_volumes_Å3": {"Pd": 15.2, "Cu": 11.2, "Au": 17.1}}, "ground_state": {"method": "r²SCAN", "program": "our DFT code", "energy_above_hull_meV_per_atom": 14, "magnetic_order": "none"}, "run_times": {"this_property": ["Our DFT code, r²SCAN single point with Bader charges (9 atoms, 648 k-points): 30 s on 4 vCPUs (AMD EPYC)."]}}